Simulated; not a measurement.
{"material": "amorphous SiO₂/largely crystalline HfO₂ with an oxide layer of 50% Ga and 50% Gd", "family": "dipole layers between amorphous silica and largely crystalline hafnia", "design": {"dopant": "Ga", "codopant": "Gd", "share": 50}, "added_cations_1e14_per_cm2": {"Ga": 3.63, "Gd": 3.63}, "method": "Learned potentials made this structure. NEP89 quenched the two films, and PET-MAD relaxed them, and then, with every mass set to 25 u, melted the middle of the stack at 5000 K, held it at 3200 K for 4.5 ps, cooled it to 1400 K in 9 ps and then to 100 K, and relaxed it. r²SCAN in VASP at 420 eV (PAW, Γ point, dipole correction) then relaxed it for up to 12 steps, towards 0.12 eV/Å. Atoms tagged 0 stayed where the potentials put them, and those tagged 2 moved as one body. A threshold shift is the vacuum step of a blank, which is the same stack with a layer of HfO₂, less this stack's. The learned potential is poor for open 4f shells, so it melted Y in place of Gd, and only the DFT relaxation tells the two apart. There Gd is trivalent, with its 4f electrons held in the core, so their levels are left out of the gap. Our DFT code has no PAW file of Eu, Gd or Yb with 4f in the core, so VASP calculated these cells. The undoped ones are our DFT code's.", "check_against_measurements": "This method missed its check: for six elements, differences between mean shifts were 0.32 V off, where 0.25 was allowed and predicting no change gives 0.44. That supports a large change's direction, and not its size. The other quantities are unchecked. No measured shift was compared for Ga. Measured with Gd alone, in other stacks: about −0.35 V from a cap of unknown dose, though +0.11 V without the gate's silicon overlayer (Caraveo-Frescas et al., Applied Physics Letters, 2012).", "limits": "There is no silicon channel, gate metal or fixed charge, and the layer was put at the interface by hand. The potentials have no explicit long-range electrostatics. PET-MAD's energies favour large dipoles more than r²SCAN's do, so it probably exaggerates differences between layers. The slab's free faces can set its gap. The melt's height is fixed by an assumed volume for each oxide, which the added thickness mostly repeats.", "note": "This is one small glass. Its step scatters from glass to glass by 0.6 to 1.2 V, depending on the layer, so only the mean of many is a prediction. A state's shares are of its weight inside VASP's PAW spheres, and another division would give other shares.", "zero_of_the_shifts": "The blank only adds HfO₂ to HfO₂, which should shift nothing, yet its vacuum step lies 0.26 ± 0.05 V from that of the stack with no layer, for an unknown cause. So the zero of these shifts is unsure by about that much, and those from the blank were mostly more negative than the measured ones. This layer's mean shift is negative from the blank and positive from the stack with no layer, so the calculation doesn't show which way it moves a threshold.", "threshold_shift_of_all_cells_V": {"mean": -0.247, "standard_error": 0.072, "cells": 127, "mean_from_the_stack_with_no_layer": 0.017}, "r2SCAN": {"vacuum_step_hafnia_less_silica_eV": -1.194, "slab_gap_eV": 3.171, "highest_filled_state_shares": {"O": 0.92, "Si": 0.0, "Hf": 0.08, "Ga": 0.0, "Gd": 0.01}, "lowest_empty_state_shares": {"O": 0.43, "Si": 0.06, "Hf": 0.02, "Ga": 0.43, "Gd": 0.06}, "threshold_shift_V": -0.424, "largest_force_left_eV_per_angstrom": 0.155, "dopants": {"Ga": {"effective_coordination_number": 3.73, "oxygen_bond_angstrom": 1.865, "share_of_its_oxygens_on_Si": 0.77, "share_of_its_oxygens_on_Hf": 0.15}, "Gd": {"effective_coordination_number": 4.66, "oxygen_bond_angstrom": 2.242, "share_of_its_oxygens_on_Si": 0.58, "share_of_its_oxygens_on_Hf": 0.53}}, "Si_O_Si_bridges": 37, "oxygens_on_one_Si": 22, "O_O_bonds": 0}, "structure_from_the_learned_potentials": {"cell_angstrom": [10.5, 10.5, 29.0], "elements": "O O O O O O Si Si O Si Si O Si Si O O O Si O O O O O Si O Si O O O O O O Si O O Si Si Si O Si O O O O Si O O O Si O O Si Si Si O Si O O O Si O Si O O O Si O O O Si O O O Hf O Hf O O Hf O O O O O Hf Hf O O O O O O Hf O Hf O O O O Hf O O O O O O Hf Hf Hf Hf O O Hf O O O Hf Hf O O O Hf O O O Hf Hf Hf O Hf O O O Hf Hf O O Hf O O O O O Hf Ga Ga Ga O O O O Gd Gd O O O O O O Ga O O Gd Gd", "tags": "01001011010111000000111110000110010111011001010100001110001000111111111121122112221212221211211211112221111212112222212221212222212112111211211111111111111111111111", "positions_angstrom": [[6.141, 8.973, 7.431], [9.115, 0.5, 15.062], [9.391, 1.949, 9.191], [10.166, 5.298, 6.385], [1.01, 7.718, 9.961], [6.963, 2.756, 8.544], [8.326, 3.202, 9.287], [0.915, 6.84, 16.868], [1.742, 6.793, 5.613], [4.233, 8.779, 10.654], [8.683, 5.002, 6.991], [9.009, 0.432, 11.312], [8.62, 1.657, 16.296], [1.806, 2.109, 13.731], [5.403, 3.307, 6.586], [3.148, 7.397, 7.79], [1.824, 9.548, 8.114], [3.17, 6.574, 6.385], [3.683, 3.306, 8.564], [4.172, 9.455, 9.18], [5.012, 9.546, 14.124], [8.33, 2.498, 13.252], [7.878, 4.886, 13.172], [3.407, 3.525, 10.138], [4.186, 7.204, 10.333], [0.199, 6.823, 6.135], [8.494, 9.266, 6.707], [4.538, 7.1, 5.657], [6.724, 8.22, 5.136], [3.851, 2.319, 11.136], [7.109, 2.097, 15.682], [7.877, 6.436, 6.77], [0.592, 8.653, 8.701], [1.807, 3.863, 10.278], [10.077, 9.801, 9.184], [9.043, 0.416, 9.708], [0.37, 7.293, 11.393], [3.772, 8.747, 14.962], [7.638, 0.006, 8.945], [8.562, 3.757, 12.211], [6.823, 9.805, 16.312], [3.407, 5.007, 6.637], [8.854, 4.558, 8.564], [9.368, 6.774, 11.27], [5.357, 8.448, 6.074], [3.303, 1.439, 13.538], [4.016, 9.436, 6.416], [3.131, 9.477, 11.576], [8.147, 7.855, 5.925], [7.968, 3.675, 6.306], [6.979, 1.038, 6.598], [7.304, 10.127, 7.419], [4.502, 2.091, 12.6], [5.146, 5.91, 10.032], [5.683, 8.94, 11.557], [4.506, 4.257, 7.552], [0.11, 7.644, 7.537], [5.345, 5.358, 8.466], [3.627, 4.701, 16.423], [3.329, 9.028, 7.865], [9.567, 7.525, 5.157], [6.842, 2.643, 6.934], [7.844, 3.49, 10.808], [6.598, 4.968, 15.519], [1.676, 2.829, 15.132], [5.906, 9.955, 12.813], [4.258, 4.743, 10.743], [0.368, 8.575, 12.37], [6.517, 6.172, 10.77], [1.128, 4.382, 11.638], [2.364, 8.918, 14.263], [1.945, 3.556, 12.816], [10.344, 3.479, 23.862], [3.339, 9.204, 18.483], [0.029, 7.677, 19.831], [10.342, 10.17, 22.337], [5.093, 9.051, 22.05], [6.861, 10.382, 20.167], [5.251, 6.088, 16.559], [5.092, 6.329, 21.85], [5.093, 3.8, 22.04], [6.841, 3.48, 23.86], [9.422, 3.037, 16.651], [8.592, 9.055, 22.044], [5.183, 1.325, 19.723], [6.842, 4.918, 22.331], [10.345, 6.286, 23.802], [10.34, 1.036, 23.814], [8.674, 0.778, 17.691], [1.592, 9.05, 22.045], [10.414, 5.111, 20.205], [3.254, 5.107, 20.066], [1.592, 7.577, 23.434], [1.136, 5.576, 17.942], [5.086, 6.435, 19.792], [8.593, 3.805, 22.048], [10.294, 10.424, 20.138], [0.793, 0.924, 13.149], [5.141, 10.312, 18.295], [6.637, 8.84, 18.166], [5.1, 1.079, 21.853], [8.592, 6.332, 21.848], [3.34, 8.726, 23.864], [8.532, 8.625, 18.705], [5.176, 5.089, 18.32], [3.261, 7.714, 19.942], [10.276, 3.947, 18.404], [1.592, 2.331, 23.439], [8.443, 6.587, 19.757], [5.092, 7.579, 23.437], [1.602, 10.448, 18.275], [6.907, 5.308, 20.289], [10.345, 4.916, 22.331], [3.343, 6.283, 23.806], [1.597, 6.327, 21.848], [10.341, 8.727, 23.861], [3.342, 10.164, 22.336], [10.432, 9.13, 18.514], [6.842, 6.286, 23.805], [6.843, 8.728, 23.863], [8.594, 1.084, 21.853], [1.592, 1.405, 19.71], [1.594, 3.798, 22.044], [6.977, 7.157, 16.965], [3.344, 3.477, 23.861], [3.344, 4.916, 22.331], [8.592, 7.582, 23.433], [5.094, 2.332, 23.435], [3.345, 1.035, 23.805], [8.416, 1.205, 19.736], [1.589, 1.077, 21.856], [6.644, 7.688, 19.864], [3.733, 9.614, 16.339], [6.843, 10.17, 22.338], [3.541, 3.761, 18.337], [3.432, 2.42, 19.963], [6.873, 2.389, 19.607], [8.593, 2.332, 23.439], [4.802, 7.69, 17.998], [10.112, 2.42, 19.682], [6.847, 1.037, 23.813], [4.7, 2.257, 17.761], [1.628, 3.008, 18.292], [1.645, 6.481, 19.8], [7.996, 9.345, 15.019], [9.129, 0.806, 13.08], [1.75, 9.659, 12.745], [1.829, 7.905, 17.737], [7.482, 9.886, 13.26], [8.26, 7.652, 14.459], [0.95, 6.121, 15.44], [5.211, 0.811, 16.241], [7.624, 7.071, 12.291], [10.121, 3.904, 11.857], [5.172, 3.254, 13.529], [4.157, 7.163, 15.151], [8.86, 5.438, 18.118], [10.049, 7.711, 16.864], [3.328, 10.416, 20.166], [6.82, 3.528, 14.378], [1.284, 5.969, 11.957], [5.638, 0.971, 12.407], [2.482, 4.868, 14.7], [8.532, 6.09, 15.971]]}, "structure_after_r2SCAN": {"cell_angstrom": [10.5, 10.5, 29.0], "elements": "O O O O O O Si Si O Si Si O Si Si O O O Si O O O O O Si O Si O O O O O O Si O O Si Si Si O Si O O O O Si O O O Si O O Si Si Si O Si O O O Si O Si O O O Si O O O Si O O O Hf O Hf O O Hf O O O O O Hf Hf O O O O O O Hf O Hf O O O O Hf O O O O O O Hf Hf Hf Hf O O Hf O O O Hf Hf O O O Hf O O O Hf Hf Hf O Hf O O O Hf Hf O O Hf O O O O O Hf Ga Ga Ga O O O O Gd Gd O O O O O O Ga O O Gd Gd", "tags": "01001011010111000000111110000110010111011001010100001110001000111111111121122112221212221211211211112221111212112222212221212222212112111211211111111111111111111111", "positions_angstrom": [[6.141, 8.973, 7.431], [9.054, 0.253, 14.879], [9.391, 1.949, 9.191], [10.166, 5.298, 6.385], [1.082, 7.693, 9.916], [6.963, 2.756, 8.544], [8.322, 3.208, 9.298], [0.881, 6.43, 16.68], [1.742, 6.793, 5.613], [4.13, 8.683, 10.6], [8.683, 5.002, 6.991], [8.949, 0.401, 11.305], [8.527, 1.296, 16.172], [1.759, 1.932, 13.662], [5.403, 3.307, 6.586], [3.148, 7.397, 7.79], [1.824, 9.548, 8.114], [3.17, 6.574, 6.385], [3.683, 3.306, 8.564], [4.172, 9.455, 9.18], [4.887, 9.19, 13.993], [8.233, 2.47, 13.247], [8.13, 4.999, 13.129], [3.405, 3.402, 10.132], [4.067, 7.107, 10.282], [0.199, 6.823, 6.135], [8.494, 9.266, 6.707], [4.538, 7.1, 5.657], [6.724, 8.22, 5.136], [3.885, 2.149, 11.061], [6.988, 1.651, 15.594], [7.877, 6.436, 6.77], [0.592, 8.653, 8.701], [1.79, 3.67, 10.203], [10.077, 9.801, 9.184], [9.038, 0.418, 9.7], [0.38, 7.082, 11.248], [3.682, 8.311, 14.785], [7.638, 0.006, 8.945], [8.572, 3.763, 12.223], [6.754, 9.427, 16.137], [3.407, 5.007, 6.637], [8.854, 4.558, 8.564], [9.437, 6.49, 10.946], [5.357, 8.448, 6.074], [3.233, 1.208, 13.478], [4.016, 9.436, 6.416], [3.002, 9.373, 11.505], [8.147, 7.855, 5.925], [7.968, 3.675, 6.306], [6.979, 1.038, 6.598], [7.304, 10.127, 7.419], [4.434, 1.88, 12.558], [5.085, 5.841, 10.055], [5.573, 8.853, 11.409], [4.506, 4.257, 7.552], [0.11, 7.644, 7.537], [5.345, 5.358, 8.466], [3.578, 4.367, 16.271], [3.329, 9.028, 7.865], [9.567, 7.525, 5.157], [6.842, 2.643, 6.934], [7.841, 3.495, 10.818], [6.542, 4.566, 15.357], [1.589, 2.688, 15.023], [5.824, 9.705, 12.747], [4.21, 4.646, 10.76], [0.212, 8.331, 12.278], [6.425, 6.12, 10.832], [1.108, 4.175, 11.56], [2.27, 8.483, 14.084], [1.974, 3.323, 12.683], [10.272, 3.025, 23.617], [3.275, 8.746, 18.315], [-0.039, 7.21, 19.634], [10.27, 9.716, 22.092], [5.021, 8.597, 21.804], [6.792, 9.927, 19.926], [5.23, 5.69, 16.414], [5.02, 5.875, 21.605], [5.021, 3.346, 21.795], [6.768, 3.026, 23.614], [9.312, 2.675, 16.471], [8.52, 8.601, 21.799], [5.098, 0.886, 19.502], [6.77, 4.464, 22.085], [10.273, 5.832, 23.557], [10.268, 0.582, 23.568], [8.624, 0.352, 17.498], [1.519, 8.596, 21.8], [10.372, 4.645, 19.977], [3.182, 4.664, 19.83], [1.52, 7.123, 23.188], [1.062, 5.133, 17.711], [5.036, 5.991, 19.579], [8.521, 3.351, 21.803], [10.221, 9.98, 19.928], [0.724, 0.743, 13.096], [5.057, 9.87, 18.091], [6.587, 8.425, 17.969], [5.028, 0.625, 21.608], [8.52, 5.878, 21.602], [3.267, 8.272, 23.619], [8.477, 8.211, 18.495], [5.143, 4.644, 18.123], [3.207, 7.26, 19.758], [10.217, 3.534, 18.202], [1.52, 1.877, 23.193], [8.375, 6.15, 19.526], [5.02, 7.125, 23.191], [1.536, 9.999, 18.084], [6.849, 4.867, 20.058], [10.272, 4.462, 22.085], [3.271, 5.829, 23.561], [1.525, 5.873, 21.603], [10.269, 8.273, 23.616], [3.27, 9.71, 22.09], [10.371, 8.674, 18.341], [6.77, 5.832, 23.56], [6.771, 8.274, 23.617], [8.521, 0.63, 21.608], [1.516, 0.977, 19.486], [1.522, 3.344, 21.799], [6.935, 6.769, 16.73], [3.272, 3.023, 23.616], [3.271, 4.462, 22.086], [8.52, 7.128, 23.187], [5.022, 1.878, 23.19], [3.273, 0.581, 23.56], [8.343, 0.761, 19.534], [1.516, 0.624, 21.61], [6.59, 7.234, 19.623], [3.613, 9.11, 16.189], [6.771, 9.716, 22.092], [3.458, 3.346, 18.128], [3.357, 1.981, 19.746], [6.794, 1.918, 19.365], [8.521, 1.878, 23.194], [4.751, 7.252, 17.805], [10.027, 1.969, 19.435], [6.775, 0.583, 23.568], [4.593, 1.833, 17.561], [1.558, 2.575, 18.1], [1.585, 6.035, 19.576], [7.983, 9.074, 14.86], [9.197, 0.786, 13.039], [1.62, 9.409, 12.679], [1.789, 7.438, 17.614], [7.388, 9.515, 13.113], [8.403, 7.423, 14.342], [0.992, 5.831, 15.209], [5.051, 0.364, 16.044], [7.806, 7.069, 12.138], [10.14, 3.627, 11.854], [5.061, 3.09, 13.452], [4.108, 6.73, 14.922], [8.829, 5.045, 17.897], [10.024, 7.307, 16.697], [3.267, 9.978, 19.954], [6.693, 3.056, 14.368], [1.285, 5.772, 11.843], [5.607, 0.779, 12.535], [2.638, 4.737, 14.44], [8.524, 5.696, 15.663]]}, "run_times": ["melt and quench of 2 cells with the learned potential PET-MAD, 64 runs (164 atoms): 2,057 to 6,006 s each on 4 vCPUs (AMD EPYC, Intel Xeon).", "r²SCAN relaxation in VASP, 128 runs (164 atoms): 803 to 10,857 s each on 16 vCPUs (AMD EPYC, Intel Xeon).", "HSE06 single point in VASP, 4 runs (164 atoms): 1,574 to 2,315 s each on 16 vCPUs (AMD EPYC, Intel Xeon)."]}